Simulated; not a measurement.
{"material": "P6₃/mmc Ti₂AlN(0001) on Pm-3m ScPd₃(100)", "family": "joints between two conductors", "design": {"substrate": "ScPd3", "film": "Ti2AlN", "fit": 1}, "method": "One abrupt interface between two stoichiometric slabs in vacuum, at 0 K, with the film strained to the substrate. Indices are on the axes of each space group's standard setting. Each crystal was relaxed beforehand in r²SCAN+rVV10 in VASP. The learned potential PET-MAD ranked its faces and endings, and with D3 chose the arrangement, and but for magnetic metals and some other magnets set the film's thinning and inner displacements and each slab's far face, which DFT holds as they are. r²SCAN+rVV10 in our DFT code (PAW, 480 eV, dipole correction) relaxed up to 6 Å on each side of the interface, and the same atoms of each slab alone, for up to three pairs of endings. The values are those of the pair with the highest work of separation less the cost of its two cuts, which is the potential's less what the bare slabs gain in DFT.", "check_against_measurements": {"summary": "The works were compared with published values for 30 pairs. The 6 pairs of solid elements, whose values rest on estimated surface energies, were 0.27 J/m² off (root mean square), but the 24 of a metal on a carbide, nitride or boride, mostly measured as liquid drops and then raised by 28% (the median by which the solid metals' calculated surface energies exceed their liquids' measured surface tensions), were 1.3 J/m² too high on average, and their differences hardly beat predicting none (1.15 against 1.26 J/m²). The work functions of 41 faces, nearly all of elements, were 0.31 eV off, and 0.11 eV too low on average. Works between other compounds, and the distance, are unchecked. About a fifth of the library was added after this comparison: most of its magnets, ordered alloys and semimetals, every crystal of over 24 atoms, and those with Pr, Nd or a noble gas.", "properties": {"work of separation": {"bar": "missed, with an error in a change of 1.18 J/m², against a bar of 0.45 and 1.44 for predicting no change", "least_change_taken_as_resolved": "1.45 J/m²"}, "contact potential": {"bar": "missed, with an error in a change of 0.41 eV, against a bar of 0.30 and 0.82 for predicting no change", "least_change_taken_as_resolved": "0.45 eV"}}}, "warnings": ["Nothing tests how far the two crystals would react in time, or whether this interface could be grown. Other faces, endings or oxygen contents can give very different values."], "substrate": {"formula": "ScPd3", "space_group": "Pm-3m", "lattice_lengths_A": [3.966, 3.966, 3.966], "face": "(100)", "cells_in_the_ending": 1, "outer_planes_before_relaxing": "Pd₂, ScPd at 2.0 Å", "on_the_relaxed_bare_face": "each element's outermost atom lies at a depth of 0.0 Å for Pd and 1.9 Å for Sc", "bare_work_function_eV": 4.76}, "film": {"formula": "Ti2AlN", "space_group": "P6_3/mmc", "lattice_lengths_A": [2.975, 2.975, 13.605], "face": "(0001)", "cells_in_the_ending": 1, "outer_planes_before_relaxing": "Ti, N at 1.2 Å, Ti at 2.3 Å", "on_the_relaxed_bare_face": "each element's outermost atom lies at a depth of 0.0 Å for Ti, 1.1 Å for N and 4.5 Å for Al", "note": "The lattice lengths are the unstrained crystal's, and the bare levels the strained film's.", "bare_work_function_eV": 4.91}, "fit": "12 cells of Ti₂AlN(0001) on 6 of ScPd₃(100), with [11-20] along [012], in 94.4 Å² and 168 atoms; the film is strained by +4.8% and −2.1% in the plane and −0.6% along its normal", "values": {"work_of_separation_J_per_m2": 4.69, "shortest_distance_across_A": 2.37, "contact_potential_eV": 0.15}, "standard_errors": {}, "definitions": {"work_of_separation_J_per_m2": "The energy to part the interface into two relaxed slabs, with the film still strained.", "shortest_distance_across_A": "The shortest distance between an atom of the substrate and one of the film.", "contact_potential_eV": "The film's work function less the substrate's, on the bare faces that join."}, "search": ["the learned potential PET-MAD, with D3's dispersion, relaxed 32 placings of 4 pairs of endings, and has a work of separation of 5.12 J/m² for this one", "ScPd₃ ends, before relaxing and in one cell of its face, in Pd₂, ScPd at 2.0 Å", "Ti₂AlN ends, before relaxing and in one cell of its face, in Ti, N at 1.2 Å, Ti at 2.3 Å"], "other_endings": ["in the same DFT with Ti₂AlN ending in Al, Ti at 2.2 Å, which ranks 0.21 J/m² behind: contact potential −0.67 eV and work of separation 4.46 J/m², with a bare work function of 4.09 eV for Ti₂AlN and Al–Pd nearest across (its joined cell's furthest atom, of Al, moved 1.95 Å; less sure, for a rearranged joined cell)", "in the same DFT with ScPd₃ ending in ScPd, Pd₂ at 2.0 Å, which ranks 0.86 J/m² behind: contact potential +0.77 eV and work of separation 3.80 J/m², with a bare work function of 4.14 eV for ScPd₃ and Ti–Pd nearest across (its joined cell's furthest atom, of Pd, moved 0.41 Å)"], "bonding": "shortest distance across 2.37 Å (Ti–Pd, the film's atom first); contacts within 1.17 times their covalent radii and 0.7 Å of both atoms' shortest: Ti–Pd 30.7 per nm² at 2.37–3.06 Å", "structure": {"cell_A": [[3.966, 7.931, 0.0], [-7.931, 7.931, 0.0], [0.0, 0.0, 38.4]], "symbols": "Sc Pd Pd Pd Sc Pd Pd Pd Sc Pd Pd Pd Sc Pd Pd Pd Sc Pd Pd Pd Sc Pd Pd Pd Sc Pd Pd Pd Sc Pd Pd Pd Sc Pd Pd Pd Sc Pd Pd Pd Sc Pd Pd Pd Sc Pd Pd Pd Sc Pd Pd Pd Sc Pd Pd Pd Sc Pd Pd Pd Sc Pd Pd Pd Sc Pd Pd Pd Sc Pd Pd Pd Al Ti N Ti Al Ti N Ti Al Ti N Ti Al Ti N Ti Al Ti N Ti Al Ti N Ti Al Ti N Ti Al Ti N Ti Al Ti N Ti Al Ti N Ti Al Ti N Ti Al Ti N Ti Al Ti N Ti Al Ti N Ti Al Ti N Ti Al Ti N Ti Al Ti N Ti Al Ti N Ti Al Ti N Ti Al Ti N Ti Al Ti N Ti Al Ti N Ti Al Ti N Ti Al Ti N Ti", "substrate_atoms": 72, "positions_from_the_learned_potential_A": [[-3.97, 3.97, 7.6], [-1.99, 5.95, 7.61], [-3.97, 5.95, 9.52], [-1.98, 3.96, 9.52], [0.0, 11.9, 11.54], [-1.98, 5.95, 11.51], [-3.97, 5.97, 13.49], [-1.98, 3.96, 13.48], [-3.9, 3.97, 15.39], [-2.01, 5.99, 15.44], [-3.83, 5.99, 17.51], [-1.97, 3.92, 17.44], [-3.97, 7.93, 7.6], [-1.99, 9.91, 7.61], [-3.97, 9.91, 9.52], [-1.98, 7.93, 9.52], [-3.97, 7.93, 11.54], [-1.98, 9.92, 11.51], [-3.97, 9.92, 13.5], [-1.99, 7.95, 13.5], [-3.98, 8.02, 15.49], [-1.96, 9.95, 15.46], [-4.02, 10.3, 17.48], [-2.07, 8.15, 17.51], [-3.97, 11.9, 7.6], [-1.99, 13.88, 7.61], [-3.97, 13.88, 9.52], [-1.98, 11.9, 9.52], [-3.97, 11.9, 11.54], [-5.95, 5.95, 11.51], [-3.96, 13.88, 13.5], [-1.96, 11.91, 13.48], [-3.96, 11.91, 15.36], [-5.9, 5.96, 15.51], [-3.92, 13.54, 17.47], [-1.69, 11.87, 17.41], [-7.93, 7.93, 7.6], [-5.95, 9.91, 7.61], [-0.0, 1.98, 9.52], [-5.95, 7.93, 9.52], [-3.97, 15.86, 11.54], [-5.95, 9.92, 11.51], [0.0, 1.95, 13.49], [-5.95, 7.93, 13.51], [-3.94, 15.77, 15.51], [-5.98, 9.92, 15.49], [-0.09, 1.89, 17.48], [-5.89, 7.95, 17.53], [0.0, 3.97, 7.6], [1.98, 5.95, 7.61], [-0.0, 5.95, 9.52], [-5.95, 11.9, 9.52], [0.0, 3.96, 11.54], [1.98, 5.95, 11.51], [-0.01, 5.96, 13.49], [1.96, 3.96, 13.48], [-0.06, 3.95, 15.38], [1.95, 5.91, 15.47], [-0.2, 6.0, 17.47], [1.67, 3.99, 17.41], [0.0, 7.93, 7.6], [1.98, 9.91, 7.61], [-0.0, 9.91, 9.52], [1.98, 7.93, 9.52], [0.0, 7.93, 11.54], [-1.98, 1.98, 11.51], [0.01, 9.9, 13.48], [1.99, 7.91, 13.5], [-0.0, 7.93, 15.44], [2.01, 9.85, 15.44], [0.16, 9.85, 17.44], [2.02, 7.74, 17.5], [-2.6, 13.66, 30.8], [-2.46, 11.91, 28.58], [-1.02, 12.8, 27.42], [-2.56, 13.68, 26.28], [-2.43, 11.93, 24.08], [-2.56, 13.69, 21.9], [-1.04, 12.78, 20.75], [-2.52, 11.91, 19.67], [-0.28, 0.44, 30.8], [-4.11, 14.55, 28.58], [-6.64, 7.51, 27.42], [-0.24, 0.46, 26.28], [-4.08, 14.57, 24.08], [-0.25, 0.49, 21.89], [-6.64, 7.53, 20.77], [-4.12, 14.64, 19.64], [-1.93, 3.09, 30.8], [2.17, 9.27, 28.58], [-0.36, 2.22, 27.42], [-1.9, 3.1, 26.28], [2.2, 9.28, 24.08], [-1.9, 3.11, 21.85], [-0.35, 2.24, 20.74], [2.16, 9.33, 19.57], [-3.59, 5.73, 30.8], [-3.45, 3.98, 28.58], [-2.01, 4.86, 27.42], [-3.55, 5.75, 26.28], [-3.42, 4.0, 24.08], [-3.55, 5.72, 21.87], [-2.01, 4.83, 20.7], [-3.5, 3.96, 19.55], [-3.92, 11.02, 30.8], [-3.78, 9.27, 28.58], [-2.34, 10.15, 27.42], [-3.88, 11.04, 26.28], [-3.75, 9.28, 24.08], [-3.88, 11.02, 21.9], [-2.36, 10.13, 20.73], [-3.77, 9.19, 19.62], [2.36, 5.73, 30.8], [-5.43, 11.91, 28.58], [-4.0, 12.8, 27.42], [2.4, 5.75, 26.28], [-5.4, 11.93, 24.08], [2.4, 5.76, 21.9], [-4.0, 12.84, 20.79], [-5.38, 11.92, 19.65], [0.71, 8.38, 30.8], [0.85, 6.62, 28.58], [2.28, 7.51, 27.42], [0.75, 8.39, 26.28], [0.88, 6.64, 24.08], [0.75, 8.4, 21.87], [2.29, 7.55, 20.77], [0.88, 6.63, 19.63], [-0.94, 11.02, 30.8], [-0.8, 9.27, 28.58], [0.63, 10.15, 27.42], [-0.91, 11.04, 26.28], [-0.78, 9.28, 24.08], [-0.91, 11.02, 21.87], [0.62, 10.16, 20.74], [-0.85, 9.24, 19.63], [-5.24, 8.38, 30.8], [-5.1, 6.62, 28.58], [-3.67, 7.51, 27.42], [-5.2, 8.39, 26.28], [-5.07, 6.64, 24.08], [-5.2, 8.39, 21.89], [-3.66, 7.46, 20.73], [-5.13, 6.59, 19.63], [1.04, 3.09, 30.8], [-6.75, 9.27, 28.58], [-5.32, 10.15, 27.42], [1.08, 3.1, 26.28], [-6.72, 9.28, 24.08], [1.08, 3.12, 21.88], [-5.3, 10.15, 20.75], [-6.72, 9.3, 19.63], [-0.61, 5.73, 30.8], [-0.47, 3.98, 28.58], [0.96, 4.86, 27.42], [-0.58, 5.75, 26.28], [-0.44, 4.0, 24.08], [-0.57, 5.74, 21.86], [0.98, 4.87, 20.74], [-0.41, 3.97, 19.54], [-2.26, 8.38, 30.8], [-2.13, 6.62, 28.58], [-0.69, 7.51, 27.42], [-2.23, 8.39, 26.28], [-2.1, 6.64, 24.08], [-2.23, 8.36, 21.88], [-0.68, 7.49, 20.72], [-2.11, 6.56, 19.57]], "relaxed_positions_A": [[-3.97, 3.97, 7.6], [-1.99, 5.95, 7.61], [-3.97, 5.95, 9.52], [-1.98, 3.96, 9.52], [0.0, 11.9, 11.54], [-1.98, 5.95, 11.51], [-3.97, 5.97, 13.5], [-1.98, 3.96, 13.48], [-3.9, 3.97, 15.38], [-2.01, 5.98, 15.45], [-3.84, 5.99, 17.52], [-1.97, 3.94, 17.46], [-3.97, 7.93, 7.6], [-1.99, 9.91, 7.61], [-3.97, 9.91, 9.52], [-1.98, 7.93, 9.52], [-3.97, 7.93, 11.54], [-1.98, 9.92, 11.51], [-3.97, 9.91, 13.5], [-1.99, 7.95, 13.51], [-3.98, 8.0, 15.49], [-1.97, 9.95, 15.48], [-4.01, 10.25, 17.48], [-2.05, 8.14, 17.53], [-3.97, 11.9, 7.6], [-1.99, 13.88, 7.61], [-3.97, 13.88, 9.52], [-1.98, 11.9, 9.52], [-3.97, 11.9, 11.54], [-5.95, 5.95, 11.51], [-3.96, 13.89, 13.51], [-1.96, 11.91, 13.49], [-3.97, 11.9, 15.33], [-5.91, 5.95, 15.52], [-3.93, 13.58, 17.49], [-1.72, 11.89, 17.43], [-7.93, 7.93, 7.6], [-5.95, 9.91, 7.61], [-0.0, 1.98, 9.52], [-5.95, 7.93, 9.52], [-3.97, 15.86, 11.54], [-5.95, 9.92, 11.51], [0.0, 1.96, 13.5], [-5.95, 7.93, 13.53], [-3.95, 15.8, 15.5], [-5.98, 9.92, 15.5], [-0.09, 1.9, 17.5], [-5.9, 7.95, 17.56], [0.0, 3.97, 7.6], [1.98, 5.95, 7.61], [-0.0, 5.95, 9.52], [-5.95, 11.9, 9.52], [0.0, 3.96, 11.54], [1.98, 5.95, 11.51], [-0.01, 5.96, 13.49], [1.96, 3.96, 13.49], [-0.06, 3.95, 15.37], [1.96, 5.91, 15.49], [-0.18, 5.99, 17.49], [1.69, 3.98, 17.44], [0.0, 7.93, 7.6], [1.98, 9.91, 7.61], [-0.0, 9.91, 9.52], [1.98, 7.93, 9.52], [0.0, 7.93, 11.54], [-1.98, 1.98, 11.51], [0.0, 9.9, 13.49], [1.99, 7.91, 13.51], [-0.0, 7.93, 15.44], [2.0, 9.87, 15.45], [0.15, 9.87, 17.48], [2.02, 7.75, 17.53], [-2.56, 13.68, 30.84], [-2.43, 11.93, 28.62], [-0.99, 12.81, 27.47], [-2.53, 13.7, 26.32], [-2.4, 11.95, 24.13], [-2.56, 13.69, 21.92], [-1.04, 12.77, 20.77], [-2.52, 11.9, 19.66], [-0.25, 0.46, 30.84], [-4.08, 14.57, 28.62], [-6.61, 7.53, 27.47], [-0.21, 0.48, 26.32], [-4.05, 14.59, 24.13], [-0.24, 0.5, 21.91], [-6.64, 7.54, 20.79], [-4.12, 14.63, 19.63], [-1.9, 3.11, 30.84], [2.2, 9.28, 28.62], [-0.33, 2.24, 27.47], [-1.87, 3.12, 26.32], [2.23, 9.3, 24.13], [-1.9, 3.12, 21.88], [-0.35, 2.24, 20.76], [2.16, 9.33, 19.59], [-3.56, 5.75, 30.84], [-3.42, 4.0, 28.62], [-1.98, 4.88, 27.47], [-3.52, 5.77, 26.32], [-3.39, 4.01, 24.13], [-3.55, 5.72, 21.89], [-2.01, 4.83, 20.73], [-3.49, 3.96, 19.54], [-3.89, 11.04, 30.84], [-3.75, 9.28, 28.62], [-2.31, 10.17, 27.47], [-3.85, 11.05, 26.32], [-3.72, 9.3, 24.13], [-3.87, 11.02, 21.93], [-2.36, 10.13, 20.76], [-3.77, 9.19, 19.62], [2.39, 5.75, 30.84], [-5.4, 11.93, 28.62], [-3.96, 12.81, 27.47], [2.43, 5.77, 26.32], [-5.37, 11.95, 24.13], [2.41, 5.77, 21.92], [-4.0, 12.84, 20.81], [-5.37, 11.92, 19.65], [0.74, 8.39, 30.84], [0.88, 6.64, 28.62], [2.31, 7.53, 27.47], [0.78, 8.41, 26.32], [0.91, 6.66, 24.13], [0.74, 8.4, 21.9], [2.29, 7.55, 20.79], [0.89, 6.62, 19.62], [-0.91, 11.04, 30.84], [-0.77, 9.28, 28.62], [0.66, 10.17, 27.47], [-0.87, 11.05, 26.32], [-0.74, 9.3, 24.13], [-0.91, 11.03, 21.9], [0.62, 10.15, 20.76], [-0.86, 9.24, 19.63], [-5.21, 8.39, 30.84], [-5.07, 6.64, 28.62], [-3.63, 7.53, 27.47], [-5.17, 8.41, 26.32], [-5.04, 6.66, 24.13], [-5.19, 8.39, 21.91], [-3.67, 7.46, 20.74], [-5.13, 6.57, 19.63], [1.07, 3.11, 30.84], [-6.72, 9.28, 28.62], [-5.29, 10.17, 27.47], [1.11, 3.12, 26.32], [-6.69, 9.3, 24.13], [1.08, 3.12, 21.9], [-5.3, 10.16, 20.77], [-6.71, 9.3, 19.62], [-0.58, 5.75, 30.84], [-0.44, 4.0, 28.62], [0.99, 4.88, 27.47], [-0.54, 5.77, 26.32], [-0.41, 4.01, 24.13], [-0.57, 5.74, 21.89], [0.99, 4.87, 20.75], [-0.42, 3.97, 19.53], [-2.23, 8.39, 30.84], [-2.1, 6.64, 28.62], [-0.66, 7.53, 27.47], [-2.2, 8.41, 26.32], [-2.07, 6.66, 24.13], [-2.23, 8.36, 21.9], [-0.67, 7.48, 20.72], [-2.11, 6.55, 19.57]], "largest_force_eV_per_A": 0.01}, "run_times": ["structure search with the learned potential PET-MAD and D3 (168 atoms): 358 s on 16 vCPUs (AMD EPYC).", "r²SCAN+rVV10 relaxation of a slab in our DFT code, 7 runs (72 to 168 atoms): 32 to 489 s each on 16 vCPUs (AMD EPYC, Intel Xeon).", "r²SCAN+rVV10 single point of a slab in our DFT code, 2 runs (168 atoms): 205 to 261 s each on 60 vCPUs (Intel Xeon).", "r²SCAN+rVV10 single point of a slab in our DFT code, 5 runs (72 to 168 atoms): 41 to 950 s each on 16 vCPUs (AMD EPYC, Intel Xeon)."]}